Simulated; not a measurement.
{"formula": "NbMnFeSi", "space_group": "F-43m", "property": "Bader charges", "method": {"name": "r²SCAN, with Bader's analysis of the density", "program": "our DFT code", "known_error": "In our tests on over 100 crystals, our DFT code's and VASP's mean charges of an element differed by 0.01 e in the median, and by about 0.3 e at most, in perchlorates, where our DFT code's match a calculation with all the electrons."}, "notes": ["A Bader charge is not an oxidation state: in a salt it's usually smaller, and in an alloy it also counts how the atoms share the space.", "Our own script averages the atoms' charges, and gives any maximum of the density on a bond between two like atoms of a non-metal or metalloid to those atoms.", "The remaining notes are on the crystal's structure and ground state.", "r²SCAN puts the magnetic metals Cr, Fe and Co too low in energy beside many of their compounds, so one that has been made can seem unstable, most of all where that element is among its competing phases.", "In an intermetallic compound, boride, carbide or silicide of a transition metal, the gap in r²SCAN can be too wide as well as too narrow."], "structure": {"cell": {"a": 5.8}, "sites": [["Nb", "4a", 0, 0, 0], ["Mn", "4c", 0.25, 0.25, 0.25], ["Fe", "4d", 0.75, 0.75, 0.75], ["Si", "4b", 0.5, 0.5, 0.5]], "relaxed_in": "r²SCAN", "starting_structure": "a calculated one from the Open Quantum Materials Database"}, "values": {"mean_charges_e": {"Nb": 1.04, "Mn": -0.21, "Fe": -0.48, "Si": -0.35}, "mean_basin_volumes_Å3": {"Nb": 12.2, "Mn": 11.3, "Fe": 11.9, "Si": 13.4}}, "ground_state": {"method": "r²SCAN", "program": "our DFT code", "energy_above_hull_meV_per_atom": 191, "magnetic_order": "none"}, "run_times": {"this_property": ["Our DFT code, r²SCAN single point with Bader charges (4 atoms, 9×9×9 k-mesh): 8 s on 4 vCPUs (AMD EPYC)."]}}